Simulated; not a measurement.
{"formula": "Ti4InGaC2", "space_group": "P-6m2", "property": "plasma frequency and Fermi velocity", "method": {"name": "r²SCAN", "program": "The DFT code and BoltzTraP2 26.3.1", "known_error": "In our tests on 28 metals, its plasma frequencies missed the measured ones by 13% in the median and were mostly too high, most of all in the magnets Fe and FeSn, at 1.7 and 2.6 times the measured."}, "notes": ["BoltzTraP2 interpolated the bands from 364 irreducible k-points. The sums over the Fermi surface are at 300 K, without spin–orbit coupling. The plasma frequency is Drude's, unscreened. All electrons are taken to have one mean free path λ, which isn't calculated. Correlations that make electrons heavier are left out."], "values": {"plasma_frequency_eV": 3.69, "rms_fermi_velocity_1e5_m_per_s": 5.0, "resistivity_times_mean_free_path_1e-16_ohm_m2": 18.4, "lowest_plasma_frequency_eV": 1.67, "highest_plasma_frequency_eV": 4.37, "resistivity_times_mean_free_path_along_best_axis_1e-16_ohm_m2": 13.4, "resistivity_times_mean_free_path_along_worst_axis_1e-16_ohm_m2": 73.6}, "structure": {"cell": {"a": 3.101, "c": 13.749}, "sites": [["Ti", "2g", 0, 0, 0.3408], ["Ti", "2h", "1/3", "2/3", 0.177], ["In", "1a", 0, 0, 0], ["Ga", "1d", "1/3", "2/3", 0.5], ["C", "2i", "2/3", "1/3", 0.258]], "relaxed_in": "r²SCAN", "starting_structure": "a calculated one from the Open Quantum Materials Database"}, "ground_state": {"method": "r²SCAN", "program": "dft", "energy_above_hull_meV_per_atom": 4, "magnetic_order": "none"}, "notes_on_the_results": {"notes": ["The plasma frequency is 4.37 eV in the ab plane and 1.67 along c, with a root mean square of 3.69. On their own k-mesh, these sums have 0.30 states per eV and atom at the Fermi level.", "The resistivity times λ is 13.4 × 10⁻¹⁶ Ω m² in the ab plane and 73.6 along c, with a harmonic mean of 18.4."]}, "run_times": {"this_property": ["r²SCAN single point with band energies, 2 runs (8 atoms, 507 k-points): 18 s (bands at 81 k-points) and 21 s (bands at 144 k-points) on 4 vCPUs (AMD EPYC).", "r²SCAN single point with band energies, 3 runs (8 atoms, 507 k-points): from 9 s to 13 s (both of those: bands at 320 k-points) on 16 vCPUs (AMD EPYC), summing to 33 s.", "BoltzTraP2, band interpolation and Boltzmann transport, 3 runs (8 atoms, 5 bands): from 4 s (81 irreducible k-points) to 5 s (364 irreducible k-points) on 4 vCPUs (AMD EPYC), summing to 13 s.", "Together these used 12 vCPU-minutes."]}}